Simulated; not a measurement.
{"series": "Ions by the loss of Cl from RhH₃₋ₙClₙ, in the gas", "what_changes": "the number of H ligands that Cl replaces, n", "about": "These values are gathered from the members' own records, and the series may have further members that aren't given here. A pair of members is compared in the methods that have both. The methods disagree on it if two put it in opposite orders, each by more than any stated margin, and it's otherwise too close to tell if one is within that margin. Signs are counted likewise. A percentage is null where the mean size is within the margin. Agreement between methods doesn't show that they're right.", "quantities": [{"quantity": "the threshold at 0 K of dissociative attachment, with the electron on what is lost, in eV", "methods_and_checks": ["A threshold is the least energy that an electron has to bring for the parts at rest, with no barrier or resonance calculated, and a negative one means that the step gives out energy. Single points in PySCF, in a triple-zeta basis with diffuse functions (quadruple zeta for CCSD(T)), on ωB97X-D3(BJ) structures, with a shared spin–orbit shift and, unless the value is vertical, zero-point energy. A member may never have been made. Each ion has the lowest form that any start reached. Other isomers weren't searched for, and may lie lower. Thresholds of attachment aren't checked against measurements."], "members": [{"member": "e⁻ + RhH2Cl → RhH2 + Cl⁻", "note": "One start of RhH2Cl rearranged or fell apart, and ended 0.2 eV lower in the search's def2-SVP. The values are for the intact form.", "ωB97M-V": -0.5, "PBE0-D3(BJ)": -0.43, "r²SCAN-D4": -0.29, "B2GP-PLYP-D3(BJ)": -0.36, "CCSD(T)": -0.37}, {"member": "e⁻ + RhHCl2 → RhHCl + Cl⁻", "note": "The methods disagree on the spin of RhHCl2: the singlet is lower in B2GP-PLYP-D3(BJ), by up to 0.03 eV. The relaxed RhHCl2 is taken as the triplet in every method.", "ωB97M-V": -0.74, "PBE0-D3(BJ)": -0.48, "r²SCAN-D4": -0.2, "B2GP-PLYP-D3(BJ)": -0.65, "CCSD(T)": -0.56}, {"member": "e⁻ + RhCl3 → RhCl2 + Cl⁻", "note": "The methods disagree on the spin of RhCl3: the triplet is lower in PBE0-D3(BJ) and r²SCAN-D4, by up to 0.24 eV. The relaxed RhCl3 is taken as the singlet in every method. The methods disagree on the spin of RhCl3: the quintet is lower in r²SCAN-D4, by up to 0.02 eV. The relaxed RhCl3 is taken as the singlet in every method.", "ωB97M-V": -1.65, "PBE0-D3(BJ)": -1.52, "r²SCAN-D4": -1.26, "B2GP-PLYP-D3(BJ)": -1.27, "CCSD(T)": -1.46}], "agreement": {"margin": 0.05, "all methods": {"on_each_member's_sign": {"agree": 3, "disagree": 0}, "on_each_pair's_order": {"agree": 2, "disagree": 1}}, "PBE0-D3(BJ) against ωB97M-V": {"on_each_member's_sign": {"agree": 3, "disagree": 0}, "on_each_pair's_order": {"agree": 2, "disagree": 0, "too_close_to_tell": 1}, "mean_difference": 0.153, "mean_absolute_difference_as_percent_of_the_mean_size": 15.9, "mean_absolute_difference_in_changes_between_members_as_percent_of_their_mean_size": 16.5}, "r²SCAN-D4 against ωB97M-V": {"on_each_member's_sign": {"agree": 3, "disagree": 0}, "on_each_pair's_order": {"agree": 2, "disagree": 1}, "mean_difference": 0.38, "mean_absolute_difference_as_percent_of_the_mean_size": 39.4, "mean_absolute_difference_in_changes_between_members_as_percent_of_their_mean_size": 28.7}, "B2GP-PLYP-D3(BJ) against ωB97M-V": {"on_each_member's_sign": {"agree": 3, "disagree": 0}, "on_each_pair's_order": {"agree": 3, "disagree": 0}, "mean_difference": 0.203, "mean_absolute_difference_as_percent_of_the_mean_size": 21.1, "mean_absolute_difference_in_changes_between_members_as_percent_of_their_mean_size": 25.2}, "CCSD(T) against ωB97M-V": {"on_each_member's_sign": {"agree": 3, "disagree": 0}, "on_each_pair's_order": {"agree": 3, "disagree": 0}, "mean_difference": 0.167, "mean_absolute_difference_as_percent_of_the_mean_size": 17.3, "mean_absolute_difference_in_changes_between_members_as_percent_of_their_mean_size": 5.2}}}, {"quantity": "the threshold at 0 K of dissociative ionisation, in eV", "methods_and_checks": ["A threshold is the least energy that an electron has to bring for the parts at rest, with no barrier or resonance calculated, and a negative one means that the step gives out energy. Single points in PySCF, in a triple-zeta basis with diffuse functions (quadruple zeta for CCSD(T)), on ωB97X-D3(BJ) structures, with a shared spin–orbit shift and, unless the value is vertical, zero-point energy. A member may never have been made. Each ion has the lowest form that any start reached. Other isomers weren't searched for, and may lie lower. The check that follows covers only the members that are marked as within it. On 16 measured thresholds of dissociative ionisation (of halomethanes, three hydrides and three carbonyls), ωB97M-V is off by a mean of 0.25 eV (2.1%), which passes the limit of 3% that was set beforehand, as do its trends."], "members": [{"member": "e⁻ + RhHCl2 → RhHCl⁺ (rearranged) + Cl + 2 e⁻", "note": "RhHCl⁺ has 1 stretched or broken Rh–H bond (3.03 Å) and 1 new Cl–H contact at a bonding distance (1.29 Å). So this value isn't comparable with an intact ion's. The methods disagree on the spin of RhHCl2: the singlet is lower in B2GP-PLYP-D3(BJ), by up to 0.03 eV. The relaxed RhHCl2 is taken as the triplet in every method. CCSD(T) is unsure, since its triples move it by 0.63 eV for this value.", "ωB97M-V": 10.71, "PBE0-D3(BJ)": 11.06, "r²SCAN-D4": 11.7, "B2GP-PLYP-D3(BJ)": 10.81, "CCSD(T)": 11.04}, {"member": "e⁻ + RhCl3 → RhCl2⁺ + Cl + 2 e⁻", "note": "The methods disagree on the spin of RhCl3: the triplet is lower in PBE0-D3(BJ) and r²SCAN-D4, by up to 0.24 eV. The relaxed RhCl3 is taken as the singlet in every method. The methods disagree on the spin of RhCl3: the quintet is lower in r²SCAN-D4, by up to 0.02 eV. The relaxed RhCl3 is taken as the singlet in every method. Its own record has more doubts.", "ωB97M-V": 12.28, "PBE0-D3(BJ)": 12.0, "r²SCAN-D4": 11.99, "B2GP-PLYP-D3(BJ)": 12.15, "CCSD(T)": 12.19}], "agreement": {"margin": 0.05, "all methods": {"on_each_member's_sign": {"agree": 2, "disagree": 0}, "on_each_pair's_order": {"agree": 1, "disagree": 0}}, "PBE0-D3(BJ) against ωB97M-V": {"on_each_member's_sign": {"agree": 2, "disagree": 0}, "on_each_pair's_order": {"agree": 1, "disagree": 0}, "mean_difference": 0.035, "mean_absolute_difference_as_percent_of_the_mean_size": 2.7, "mean_absolute_difference_in_changes_between_members_as_percent_of_their_mean_size": 40.1}, "r²SCAN-D4 against ωB97M-V": {"on_each_member's_sign": {"agree": 2, "disagree": 0}, "on_each_pair's_order": {"agree": 1, "disagree": 0}, "mean_difference": 0.35, "mean_absolute_difference_as_percent_of_the_mean_size": 5.6, "mean_absolute_difference_in_changes_between_members_as_percent_of_their_mean_size": 81.5}, "B2GP-PLYP-D3(BJ) against ωB97M-V": {"on_each_member's_sign": {"agree": 2, "disagree": 0}, "on_each_pair's_order": {"agree": 1, "disagree": 0}, "mean_difference": -0.015, "mean_absolute_difference_as_percent_of_the_mean_size": 1.0, "mean_absolute_difference_in_changes_between_members_as_percent_of_their_mean_size": 14.6}, "CCSD(T) against ωB97M-V": {"on_each_member's_sign": {"agree": 2, "disagree": 0}, "on_each_pair's_order": {"agree": 1, "disagree": 0}, "mean_difference": 0.12, "mean_absolute_difference_as_percent_of_the_mean_size": 1.8, "mean_absolute_difference_in_changes_between_members_as_percent_of_their_mean_size": 26.8}}}, {"quantity": "the threshold at 0 K of dissociative attachment, with the electron on what remains, in eV", "methods_and_checks": ["A threshold is the least energy that an electron has to bring for the parts at rest, with no barrier or resonance calculated, and a negative one means that the step gives out energy. Single points in PySCF, in a triple-zeta basis with diffuse functions (quadruple zeta for CCSD(T)), on ωB97X-D3(BJ) structures, with a shared spin–orbit shift and, unless the value is vertical, zero-point energy. A member may never have been made. Each ion has the lowest form that any start reached. Other isomers weren't searched for, and may lie lower. Thresholds of attachment aren't checked against measurements."], "members": [{"member": "e⁻ + RhHCl2 → RhHCl⁻ + Cl", "note": "The methods disagree on the spin of RhHCl2: the singlet is lower in B2GP-PLYP-D3(BJ), by up to 0.03 eV. The relaxed RhHCl2 is taken as the triplet in every method.", "ωB97M-V": 0.63, "PBE0-D3(BJ)": 0.86, "r²SCAN-D4": 1.22, "B2GP-PLYP-D3(BJ)": 0.67, "CCSD(T)": 0.76}, {"member": "e⁻ + RhCl3 → RhCl2⁻ + Cl", "note": "The methods disagree on the spin of RhCl3: the triplet is lower in PBE0-D3(BJ) and r²SCAN-D4, by up to 0.24 eV. The relaxed RhCl3 is taken as the singlet in every method. The methods disagree on the spin of RhCl3: the quintet is lower in r²SCAN-D4, by up to 0.02 eV. The relaxed RhCl3 is taken as the singlet in every method.", "ωB97M-V": -1.44, "PBE0-D3(BJ)": -1.17, "r²SCAN-D4": -0.87, "B2GP-PLYP-D3(BJ)": -1.22, "CCSD(T)": -1.32}], "agreement": {"margin": 0.05, "all methods": {"on_each_member's_sign": {"agree": 2, "disagree": 0}, "on_each_pair's_order": {"agree": 1, "disagree": 0}}, "PBE0-D3(BJ) against ωB97M-V": {"on_each_member's_sign": {"agree": 2, "disagree": 0}, "on_each_pair's_order": {"agree": 1, "disagree": 0}, "mean_difference": 0.25, "mean_absolute_difference_as_percent_of_the_mean_size": 24.2, "mean_absolute_difference_in_changes_between_members_as_percent_of_their_mean_size": 1.9}, "r²SCAN-D4 against ωB97M-V": {"on_each_member's_sign": {"agree": 2, "disagree": 0}, "on_each_pair's_order": {"agree": 1, "disagree": 0}, "mean_difference": 0.58, "mean_absolute_difference_as_percent_of_the_mean_size": 56.0, "mean_absolute_difference_in_changes_between_members_as_percent_of_their_mean_size": 1.0}, "B2GP-PLYP-D3(BJ) against ωB97M-V": {"on_each_member's_sign": {"agree": 2, "disagree": 0}, "on_each_pair's_order": {"agree": 1, "disagree": 0}, "mean_difference": 0.13, "mean_absolute_difference_as_percent_of_the_mean_size": 12.6, "mean_absolute_difference_in_changes_between_members_as_percent_of_their_mean_size": 8.7}, "CCSD(T) against ωB97M-V": {"on_each_member's_sign": {"agree": 2, "disagree": 0}, "on_each_pair's_order": {"agree": 1, "disagree": 0}, "mean_difference": 0.125, "mean_absolute_difference_as_percent_of_the_mean_size": 12.1, "mean_absolute_difference_in_changes_between_members_as_percent_of_their_mean_size": 0.5}}}]}